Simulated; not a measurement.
{"formula": "La2Ag3Ga", "space_group": "Imm2", "property": "optical response and colour of a metal", "method": {"name": "r²SCAN", "program": "dft", "known_error": "In our tests on 21 metals, its reflectance near 633 nm missed the measured one by 4 percentage points in the median, but by 19 to 28 in copper, TiN and AuAl₂, and in an earlier test by 38 in VN."}, "notes": ["The spectrum is that of independent particles, without local fields or spin–orbit coupling. The free electrons' damping isn't calculated, but taken as 0.1 eV. The transitions between bands are smeared by 0.1 eV, and their lifetimes, which would smooth peaks and dips, are left out.", "A reflectance is a flat surface's at normal incidence, and the colour is that of its mirror reflection in daylight. They and ε are means over polarisations. The film is free-standing and has that mean ε, and the sunlight is AM1.5G. The sphere is far smaller than the wavelength, and a value for a range is a mean over photon energy.", "r²SCAN puts the filled d bands of Ag too high, so any transitions from them begin too low, in a true metal by some tenths of an eV. r²SCAN misplaces the f levels of La, so the transitions from or to them are unreliable.", "The lowest plasmon is taken as the first energy at which ε₁ rises through zero with an ε₂ under 2, or under 5 if that zero is sharp. The strongest peak of energy loss can lie far higher. Over 8 eV ε₁ often grazes zero, so the plasmon can be many eV wide, and another zero could have counted. Its energy hasn't been tested against measurement."], "values": {"unscreened_plasma_energy_of_free_electrons_eV": 3.2, "least_unscreened_plasma_energy_over_polarisations_eV": 2.6, "polarisation_of_plasmon_and_onset": "along a", "lowest_plasmon_eV": 10.41, "interband_onset_eV": null, "reflectance_percent": {"450 nm": 47, "550 nm": 56, "633 nm": 57, "650 nm": 58}, "permittivity_at_633_nm": {"ε1": -5.3, "ε2": 14}, "interband_ε2": {"0.5 eV": 80, "0.75 eV": 50, "1 eV": 37, "1.25 eV": 25, "1.5 eV": 19, "2 eV": 14, "3 eV": 6.7, "5 eV": 6.1}, "plasmonic_quality_−ε1/ε2_at_633_nm": 0.38, "colour_CIELAB": {"L*": 80, "a*": -3, "b*": 8, "C*": 9}, "sunlight_absorbed_by_an_opaque_piece_percent": 39, "daylight_through_a_10_nm_film_percent": 34, "width_of_hyperbolic_range_eV": 0.0, "absorption_of_a_small_sphere_in_water_um2_per_um3": {"400 to 700 nm": 28, "700 to 1350 nm": 6.1}, "mean_interband_ε2_from_800_to_2500_nm": 38}, "structure": {"cell": {"a": 4.01, "b": 4.467, "c": 16.984}, "sites": [["La", "2a", 0, 0, 0], ["La", "2b", 0, 0.5, 0.2402], ["Ag", "2a", 0, 0, 0.4211], ["Ag", "2a", 0, 0, 0.5829], ["Ag", "2b", 0, 0.5, 0.815], ["Ga", "2b", 0, 0.5, 0.6578]], "relaxed_in": "r²SCAN", "starting_structure": "a calculated one from the Alexandria database"}, "ground_state": {"method": "r²SCAN", "program": "dft", "energy_above_hull_meV_per_atom": 83, "magnetic_order": "none"}, "notes_on_the_results": {"notes": ["The free electrons' plasma energy is 3.20 eV (3.7 along a, 2.6 along b and 3.3 along c). The plasmon is given for light polarised along a, where the crystal conducts best. With the transitions between bands, the lowest plasmon lies at 10.41 eV, where that polarisation's ε₁ rises through zero and ε₂, with the free electrons' part, is 1.0.", "For light polarised along a, the ε₂ of the transitions between bands is already over 1 at 0.3 eV, the lowest energy that is looked at, so no onset is given. A clear window, in which it stays under 1 just above the plasmon, is looked for only where the plasmon lies under 5 eV.", "At 633 nm, depending on the polarisation, it reflects 57% along a, 56% along b and 58% along c, a contrast of 3 points by the unrounded values.", "The absorption of a small sphere of it in water has no strong, clear peak between 0.5 and 5 eV, but rises to 68 μm² per μm³ by 5 eV. The sphere's plasmon needs ε₁ near −3.5 and a small ε₂.", "From 2.94 eV to 5.25 eV, ε₁ is negative for one polarisation and positive for another, and that is the widest of several such stretches. But to count as hyperbolic it has to be larger in size than ε₂ in both, and no such range is 0.05 eV wide. Within that stretch it comes nearest at 3.68 eV, where ε is −2.6 + 5.9i along a, 2.0 + 6.1i along b and 2.2 + 5.9i along c.", "The remaining notes are on the crystal's structure and ground state.", "Another structure of this formula, one from Alexandria in space group Pmm2, lies 59 meV per atom below the crystal."]}, "run_times": {"this_property": ["r²SCAN single point with independent-particle optics (6 atoms, 392 k-points, 196-point k-mesh for the optics, 115 bands, k·p interpolation between the k-points): 62 s on 4 vCPUs (Intel Xeon)."]}}